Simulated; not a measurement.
{"formula": "Zn12Sn", "space_group": "I4/mmm", "property": "relaxed structure and formation energy", "method": {"name": "r²SCAN", "program": "dft", "known_error": "On alloys and other crystals with few anions or none in our tests, it missed measured formation enthalpies by 0.05 eV per atom and volumes by 1.5% on average. Its competing phases and elements may have used any of our builds. Put on one zero, their energies agreed within 0.13 meV per atom in nine of ten, but about one magnetic run in fifty ended in another state."}, "notes": ["A learned potential took the relaxation's first steps, and DFT finished it. No distortion of lower symmetry was looked for, except any that an order of spins or orbitals brings, so the crystal may be unstable against one.", "The values with spin–orbit coupling rest on a further run, with no atom moved. All the others leave it out.", "The hull is built from a list of measured and predicted phases of these elements, in the same method. Most of those were relaxed by a learned potential and then loosely by DFT, which in a few left the potential's cell as it was.", "The states at the Fermi level are averaged over about 0.1 eV.", "A label such as Zn1 counts that element's sites, in the structure's order.", "The formation energy is relative to hcp Zn and grey Sn.", "Our list of phases has no other structure of this formula, so none was compared.", "r²SCAN puts grey tin, the reference for Sn, about 0.1 eV per atom too far below white tin, the metal (against the real difference in Mehl et al., arXiv:2010.07168). So a metal's formation energy can be about 0.1 eV too high for each Sn atom, as our fit to measured intermetallics also finds, with a wide scatter. That changes its energy above the hull only where elemental Sn is a competing phase."], "structure": {"cell": {"a": 8.889, "c": 5.141}, "sites": [["Zn", "8f", 0.25, 0.25, 0.25], ["Zn", "8i", 0.3542, 0, 0], ["Zn", "8j", 0.2751, 0.5, 0], ["Sn", "2a", 0, 0, 0]], "relaxed_in": "r²SCAN", "before_relaxation": {"source": "a calculated one from the Alexandria database", "space_group": "I4/mmm", "cell": {"a": 8.94, "c": 5.346}, "sites": [["Zn", "8f", 0.25, 0.25, 0.25], ["Zn", "8i", 0.3525, 0, 0], ["Zn", "8j", 0.2766, 0.5, 0], ["Sn", "2a", 0, 0, 0]]}}, "values": {"formation_energy_eV_per_atom": 0.079, "energy_above_hull_meV_per_atom": 79, "cohesive_energy_eV_per_atom": 1.53, "band_gap_eV": 0.0, "states_at_fermi_level_per_eV_per_atom": 0.27, "unenhanced_sommerfeld_coefficient_mJ_per_K2_per_mol_of_atoms": 0.63, "density_g_per_cm3": 7.38, "volume_Å3_per_atom": 15.62, "magnetic_order": "none", "formation_energy_with_spin_orbit_eV_per_atom": 0.08, "band_gap_with_spin_orbit_eV": 0.0, "states_at_fermi_level_with_spin_orbit_per_eV_per_atom": 0.27, "dimensions_of_bonding": 3, "is_polar": false, "nearest_neighbours_Å": {"Zn–Zn": 2.57, "Zn–Sn": 3.15}, "neighbours": {"Zn1": "10 Zn (2 at 2.57, 4 at 2.58 and 4 at 2.73 Å) and 2 Sn at 3.40 Å [icosahedron]", "Zn2": "13 Zn (9 at 2.59 to 2.82 and 4 at 3.16 Å) and 1 Sn at 3.15 Å", "Zn3": "10 Zn at 2.58 to 2.83 Å and 2 Sn at 3.26 Å [distorted icosahedron]", "Sn": "20 Zn (4 at 3.15, 8 at 3.26 and 8 at 3.40 Å)"}, "lowest_mixture_of_other_formulas": [{"formula": "Zn", "share_of_atoms": 0.923}, {"formula": "Sn", "share_of_atoms": 0.077}], "energy_above_that_mixture_meV_per_atom": 79}, "notes_on_the_results": {"notes": ["The relaxed crystal is itself among the listed phases, one from Alexandria.", "No lower state came from starting with parallel spins."]}, "run_times": {"relaxation_and_ground_state": ["The learned potential PET-MAD, first guess at the structure, which DFT may not use (13 atoms): 11 s on 4 vCPUs (AMD EPYC).", "r²SCAN single point, 4 runs (13 atoms): from 11 s (160 k-points, light settings) to 20 s (160 k-points, spin-polarised, light settings) on 4 vCPUs (AMD EPYC), summing to 62 s.", "r²SCAN relaxation, 2 runs (13 atoms): 11 s (500 k-points, 4 steps) and 15 s (180 k-points, 10 steps) on 16 vCPUs (AMD EPYC).", "r²SCAN single point with band energies (13 atoms, 256 k-points, bands at 140 k-points): 10 s on 16 vCPUs (AMD EPYC).", "r²SCAN single point with density of states (13 atoms, 6×6×6 k-mesh, 12×12×12 k-mesh for the density of states): 9 s on 16 vCPUs (AMD EPYC).", "r²SCAN+SOC single point with density of states (13 atoms, 6×6×6 k-mesh, 12×12×12 k-mesh for the density of states): 36 s on 16 vCPUs (AMD EPYC).", "Together these used 26 vCPU-minutes."]}}